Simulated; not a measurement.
{"formula": "Mg4In3Bi2", "space_group": "P-1", "property": "optical response and colour of a metal", "method": {"name": "r²SCAN+rVV10", "program": "dft", "known_error": "In our tests on 21 metals, its reflectance near 633 nm missed the measured one by 4 percentage points in the median, but by 19 to 28 in copper, TiN and AuAl₂, and in an earlier test by 38 in VN."}, "notes": ["The spectrum is that of independent particles, without local fields or spin–orbit coupling. The free electrons' damping isn't calculated, but taken as 0.1 eV. The transitions between bands are smeared by 0.1 eV, and their lifetimes, which would smooth peaks and dips, are left out.", "A reflectance is a flat surface's at normal incidence, and the colour is that of its mirror reflection in daylight. They and ε are means over polarisations. The film is free-standing and has that mean ε, and the sunlight is AM1.5G. The sphere is far smaller than the wavelength, and a value for a range is a mean over photon energy.", "The lowest plasmon is taken as the first energy at which ε₁ rises through zero with an ε₂ under 2, or under 5 if that zero is sharp. The strongest peak of energy loss can lie far higher. Over 8 eV ε₁ often grazes zero, so the plasmon can be many eV wide, and another zero could have counted. Its energy hasn't been tested against measurement.", "The remaining notes are on the crystal's structure and ground state.", "The crystal's structure is within 0.1 Å of space group C2/m."], "structure": {"cell": {"a": 4.566, "b": 5.448, "c": 10.06, "alpha": 80.71, "beta": 89.79, "gamma": 65.2}, "sites": [["Mg", "2i", 0.0079, 0.9844, 0.3366], ["Mg", "2i", 0.3441, 0.3118, 0.1154], ["In", "1a", 0, 0, 0], ["In", "2i", 0.3365, 0.3257, 0.4475], ["Bi", "2i", 0.326, 0.3498, 0.7956]], "relaxed_in": "r²SCAN+rVV10", "starting_structure": "a calculated one from the Alexandria database"}, "values": {"unscreened_plasma_energy_of_free_electrons_eV": 5.47, "least_unscreened_plasma_energy_over_polarisations_eV": 4.76, "polarisation_of_plasmon_and_onset": "in the direction in which the crystal conducts best", "lowest_plasmon_eV": 11.85, "interband_onset_eV": null, "reflectance_percent": {"450 nm": 75, "550 nm": 76, "633 nm": 78, "650 nm": 78}, "permittivity_at_633_nm": {"ε1": -26, "ε2": 25}, "interband_ε2": {"0.5 eV": 137, "0.75 eV": 100, "1 eV": 73, "1.25 eV": 61, "1.5 eV": 42, "2 eV": 23, "3 eV": 11, "5 eV": 2.6}, "plasmonic_quality_−ε1/ε2_at_633_nm": 1.0, "colour_CIELAB": {"L*": 90, "a*": 1, "b*": 1, "C*": 1}, "sunlight_absorbed_by_an_opaque_piece_percent": 22, "daylight_through_a_10_nm_film_percent": 16, "width_of_hyperbolic_range_eV": 0.0, "absorption_of_a_small_sphere_in_water_um2_per_um3": {"400 to 700 nm": 8.7, "700 to 1350 nm": 2.1}, "mean_interband_ε2_from_800_to_2500_nm": 79}, "ground_state": {"method": "r²SCAN+rVV10", "program": "dft", "energy_above_hull_meV_per_atom": 127, "magnetic_order": "none"}, "notes_on_the_results": {"notes": ["The free electrons' plasma energy is 5.47 eV (5.9 nearly perpendicular to the ac plane, 5.7 along a and 4.8 perpendicular to the ab plane). The plasmon is given for light polarised in the direction in which the crystal conducts best. With the transitions between bands, the lowest plasmon lies at 11.85 eV, where that polarisation's ε₁ rises through zero and ε₂, with the free electrons' part, is 0.27.", "For light polarised in the direction in which the crystal conducts best, the ε₂ of the transitions between bands is already over 1 at 0.3 eV, the lowest energy that is looked at, so no onset is given. A clear window, in which it stays under 1 just above the plasmon, is looked for only where the plasmon lies under 5 eV.", "At 633 nm, by axis, ε is −35 + 24i at 52° from c, −25 + 25i along a and −17 + 25i at 38° from c. Depending on the polarisation, the reflectance runs from 72 to 83%, a contrast of 12 points by the unrounded values.", "The absorption of a small sphere of it in water has no strong, clear peak between 0.5 and 5 eV, but rises to 86 μm² per μm³ by 5 eV. The sphere's plasmon needs ε₁ near −3.5 and a small ε₂."]}, "run_times": {"this_property": ["r²SCAN+rVV10 single point with independent-particle optics (9 atoms, 280 k-points, 119 bands, k·p interpolation between the k-points): 68 s on 16 vCPUs (Intel Xeon)."]}}